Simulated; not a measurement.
{"property": "core-level binding energies and their shifts (XPS)", "surface": "bare RuAl(110)", "species": "SiH3(NiPr2) ((diisopropylamino)silane), after a reaction on the surface. It is split into C6H15NSi (bonded to the surface's Al and Ru) and 2 × H (bonded to the surface's Ru). Within the adsorbate 2 Si–H bonds opened.", "structure_from": "r²SCAN+rVV10 in our DFT code relaxed it, after a search with a learned potential. That search was for the whole adsorbate and met this product on the way, so other products may lie lower, and the barrier to it wasn't calculated. In that functional it lies at -4.06 eV from the clean slab and the free adsorbate.", "series": ["Core levels of the products of the adsorption of the monoaminosilanes on bare RuAl(110), changing the amino group", "Core levels of the products of the adsorption of SiH3(NiPr2) on bare silicides and aluminides, changing the compound"], "slab": "The slab was cut from the bulk crystal, with 4 atomic layers. The lowest 2 are held at the bulk's places. Here its cell has 32 Ru, 32 Al, Si, 17 H, 6 C and N in all, on 1.00 nm², which makes 1.00 of the added species per nm².", "definition": "A binding energy is the energy that takes one electron out of that atom's core shell, with the other electrons relaxed and the nuclei held, as in the main line of an X-ray photoelectron spectrum (XPS). It counts from the Fermi level. For a shift from a gas, the clean face's work function is added. A shift is this line less the other, so that a positive one is a higher binding energy. Its initial-state part is the change in the depth of the shell's Kohn–Sham level without a hole, and its final-state part is the rest, which is negative where the hole is better screened. Satellites, multiplets and vibrations are left out.", "method": "Plane-wave PAW DFT in VASP 6.6.1, in r²SCAN, RPBE and PBEsol, all on that one structure, with a cutoff of 450 eV, real-space projectors, Gaussian smearing of 0.15 eV, a Γ-centred 3×3 mesh, and the Coulomb kernel cut off across the vacuum. The PAW files are Ru, Al_GW, Si_GW, H, C and N_GW. Each energy is the difference of two self-consistent total energies, with and without the hole (ΔSCF). The hole is spherical and has no spin, and the rest of the core is frozen. The runs have no spin. The electron goes to the Fermi level. Our own classical correction, for a charge and its mirror image with the calculated dipole, takes out the repulsion of the hole's periodic images. Charges are Bader's, from critic2, and count the hole's own. They're only a rough guide to a shift, since a hole makes its atom's basin swell, and the border between two atoms of one element moves easily. So a species' gain of Bader electrons overstates what the hole draws from the slab, most of all where its atom is bonded to the surface. A bond here is a distance within about 0.4 Å of the sum of two covalent radii. For H that is 0.3 Å, so a line's fragment may be named without an H that bridges to the surface.", "scale": "The calculation gives only differences, so each functional is made to match one measured line of each element, which no shift depends on: Si 2p3/2 at 107.1 eV in SiH4 gas (our estimate from the 107.3 eV that Ozaki et al., 2016 give for Si 2p, which we take for the doublet's centre); N 1s at 405.52 eV in NH3 gas (as given by Jana and Herbert, 2023); C 1s at 290.84 eV in CH4 gas (as given by Wang and Chong, 2025); Ru 3d5/2 at 280 eV from the Fermi level in ruthenium (as given by the X-Ray Data Booklet); Al 2p3/2 at 72.7 eV from the Fermi level in aluminium (as given by Preobrajenski et al., 2021).", "known_errors": "Our lab check was on faces of metals, clean and with atoms or small molecules. r²SCAN missed 19 measured shifts of the substrate's own top atoms by 0.07 eV on average, or 20% of their mean size (RPBE by 0.06 eV and PBEsol by 0.06 eV), and by 0.1 at most, and had the right sign in 15 of the 15 of 0.2 eV or more. It missed 34 binding energies by 0.20 eV on average, or 0.05% (RPBE by 0.26 eV and PBEsol by 0.27 eV), and by 0.7 at most. In a change of those from one species or surface to another it missed by 0.29 eV, or 23% of the changes' mean size. That met our own marks. It had no case like this one, with such a species on this sort of substrate, so these values' errors may be larger. The scale of Ru and Al is set in a metallic crystal, and carries over to other materials less well. On such scales r²SCAN's binding energies of gases were off from measurements by -0.1 to +0.1 eV for Sn, -1.2 to -0.3 eV for Ti, -1.1 to -0.3 eV for Cr, +0.3 to +0.4 eV for Fe and +0.2 to +0.9 eV for Co (at most 0.3%), and no other element was tested. A distance between such a line and another element's has that error too, and shifts between like compounds should be surer. On the molecules by which we chose the PAW files, r²SCAN's shifts differed on average from those of all-electron PySCF, whose whole core relaxes, by 0.18 eV for Si (7%; 6 molecules; 0.11 eV in the final-state part alone), 0.04 eV for N (1%; 8 molecules; 0.02 eV in the final-state part alone), 0.05 eV for C (1%; 10 molecules; 0.03 eV in the final-state part alone), 0.34 eV for Ru (5%; 3 molecules; 0.07 eV in the final-state part alone) and 0.15 eV for Al (6%; 6 molecules; 0.09 eV in the final-state part alone). In tests on Al, Cu or Ru, a line moved by 0.02 eV on average and 0.07 at most with the holes twice as far apart, at the same coverage (6 holes, in PBEsol); by 0.01 eV on average and 0.02 at most with a finer k-mesh (6 holes, in PBEsol); by 0.04 eV on average and 0.14 at most with a cutoff of 600 eV and exact projectors (6 holes, in r²SCAN). At the top of a tall species the holes' distance moved one by 0.11 eV. No thicker slab of a metal was tested. No shift of a surface species from a free molecule was checked against measurements, and such a one also has the error of the face's vacuum level. The lines are for this coverage, and include the field of the species in the other cells. In three PBEsol tests outside metals, a quarter of the coverage moved a line by 0.14 to 0.37 eV, or 14 to 27% of the species' change to the vacuum level. A line also depends on its structure: bonds 0.02 Å shorter moved one molecule's Hf 4f by 0.22 eV.", "substrate": {"about": "Its own lines are of a hole in a supercell of 128 atoms of the bulk crystal, at the slab's calculated lattice. The scales' crystals have lattices of their own, so even a pure metal's line can differ a little from the one that sets its scale.", "binding_energy_eV": {"Ru 3d5/2": {"r²SCAN": 278.67, "RPBE": 278.71, "PBEsol": 278.68}, "Al 2p3/2": {"r²SCAN": 71.62, "RPBE": 71.71, "PBEsol": 71.67}}, "clean_face's_work_function_eV": {"r²SCAN": 4.75, "RPBE": 4.58, "PBEsol": 4.8}, "work_function_with_the_species_in_r²SCAN_eV": 3.7}, "lines": [{"line": "Si 2p3/2", "atom": "Si1", "which_is": "Si in C6H15NSi, bonded to H and N, and to 2 Ru and Al of the surface", "atoms_like_it_with_itself": 1, "bond_lengths_ang": {"H": [1.5], "N": [1.84], "surface Ru": [2.36, 2.36], "surface Al": [2.62]}, "height_over_the_clean_face's_outermost_heavy_atom_ang": 1.9, "binding_energy_eV": {"r²SCAN": 99.77, "RPBE": 99.81, "PBEsol": 99.84}, "shifts": [{"from": "free SiH3(NiPr2)'s Si bonded to 3 H and N", "eV": {"r²SCAN": -1.9, "RPBE": -1.96, "PBEsol": -1.75}, "initial-state_part_in_r²SCAN_eV": 1.19, "final-state_part_in_r²SCAN_eV": -3.09}], "in_r²SCAN": {"bader_charge_without_and_with_the_hole_e": [1.8, 0.81], "species'_gain_of_bader_electrons_with_the_hole": 1.53, "correction_for_the_hole's_images_already_included_eV": -0.01}}, {"line": "N 1s", "atom": "N2", "which_is": "N in C6H15NSi, bonded to 2 C and Si", "atoms_like_it_with_itself": 1, "bond_lengths_ang": {"C": [1.5, 1.5], "Si": [1.84]}, "height_over_the_clean_face's_outermost_heavy_atom_ang": 2.5, "binding_energy_eV": {"r²SCAN": 398.23, "RPBE": 398.27, "PBEsol": 398.4}, "shifts": [{"from": "free SiH3(NiPr2)'s N bonded to 2 C and Si", "eV": {"r²SCAN": -0.65, "RPBE": -0.74, "PBEsol": -0.61}, "initial-state_part_in_r²SCAN_eV": 1.82, "final-state_part_in_r²SCAN_eV": -2.47}], "in_r²SCAN": {"bader_charge_without_and_with_the_hole_e": [-1.5, -1.32], "species'_gain_of_bader_electrons_with_the_hole": 0.68, "correction_for_the_hole's_images_already_included_eV": -0.04}}, {"line": "C 1s", "atom": "C3", "which_is": "C in C6H15NSi, bonded to H, N and 2 C", "atoms_like_it_with_itself": 2, "bond_lengths_ang": {"H": [1.1], "N": [1.5], "C": [1.52, 1.53]}, "height_over_the_clean_face's_outermost_heavy_atom_ang": 3.1, "binding_energy_eV": {"r²SCAN": 285.59, "RPBE": 285.58, "PBEsol": 285.62}, "shifts": [{"from": "free SiH3(NiPr2)'s C bonded to H, N and 2 C", "eV": {"r²SCAN": -1.02, "RPBE": -1.12, "PBEsol": -1.01}, "initial-state_part_in_r²SCAN_eV": 1.04, "final-state_part_in_r²SCAN_eV": -2.06}], "in_r²SCAN": {"bader_charge_without_and_with_the_hole_e": [0.35, -0.74], "species'_gain_of_bader_electrons_with_the_hole": 0.57, "range_of_the_like_atoms'_initial-state_shifts_from_this_one_eV": [0.0, 0.18], "correction_for_the_hole's_images_already_included_eV": -0.08}}, {"line": "C 1s", "atom": "C4", "which_is": "C in C6H15NSi, bonded to 3 H and C", "atoms_like_it_with_itself": 4, "bond_lengths_ang": {"H": [1.09, 1.09, 1.09], "C": [1.53]}, "height_over_the_clean_face's_outermost_heavy_atom_ang": 4.4, "doubt": "With a hole in every cell the work function is under 2 eV, so the species probably draws too many electrons. In one such test, putting the holes twice as far apart cut those by 30%, and the line by 0.11 eV. The hole draws much of an electron from the slab, although it lies over 4 Å above the surface. That state may be weak in a spectrum, whose main line would then lie higher.", "binding_energy_eV": {"r²SCAN": 285.14, "RPBE": 285.19, "PBEsol": 285.13}, "shifts": [{"from": "free SiH3(NiPr2)'s C bonded to 3 H and C", "eV": {"r²SCAN": -0.42, "RPBE": -0.49, "PBEsol": -0.4}, "initial-state_part_in_r²SCAN_eV": 1.11, "final-state_part_in_r²SCAN_eV": -1.53}], "in_r²SCAN": {"bader_charge_without_and_with_the_hole_e": [0.0, -1.1], "species'_gain_of_bader_electrons_with_the_hole": 0.56, "range_of_the_like_atoms'_initial-state_shifts_from_this_one_eV": [-0.06, 0.38], "correction_for_the_hole's_images_already_included_eV": -0.22}}, {"line": "Ru 3d5/2", "atom": "Ru5", "which_is": "surface Ru bonded to H, 6 Al and 4 Ru, and to Si of the species", "atoms_like_it_with_itself": 2, "bond_lengths_ang": {"H": [1.77], "Al": [2.58, 2.58, 2.6, 2.65, 2.65, 2.67], "Ru": [2.88, 3.02, 3.04, 3.04], "species Si": [2.36]}, "height_over_the_clean_face's_outermost_heavy_atom_ang": 0.1, "binding_energy_eV": {"r²SCAN": 278.95, "RPBE": 278.97, "PBEsol": 278.92}, "shifts": [{"from": "the substrate's own line", "eV": {"r²SCAN": 0.28, "RPBE": 0.26, "PBEsol": 0.24}, "initial-state_part_in_r²SCAN_eV": 0.23, "final-state_part_in_r²SCAN_eV": 0.05}], "in_r²SCAN": {"bader_charge_without_and_with_the_hole_e": [-1.72, -1.61], "range_of_the_like_atoms'_initial-state_shifts_from_this_one_eV": [0.0, 0.06], "correction_for_the_hole's_images_already_included_eV": 0.0}}, {"line": "Al 2p3/2", "atom": "Al6", "which_is": "surface Al bonded to 6 Ru and 2 Al, and to Si of the species", "atoms_like_it_with_itself": 1, "bond_lengths_ang": {"Ru": [2.57, 2.59, 2.65, 2.66, 2.67, 2.69], "Al": [2.97, 3.01], "species Si": [2.62]}, "height_over_the_clean_face's_outermost_heavy_atom_ang": 0.2, "binding_energy_eV": {"r²SCAN": 72.29, "RPBE": 72.36, "PBEsol": 72.34}, "shifts": [{"from": "the substrate's own line", "eV": {"r²SCAN": 0.67, "RPBE": 0.66, "PBEsol": 0.67}, "initial-state_part_in_r²SCAN_eV": 0.76, "final-state_part_in_r²SCAN_eV": -0.09}], "in_r²SCAN": {"bader_charge_without_and_with_the_hole_e": [1.88, 0.52], "correction_for_the_hole's_images_already_included_eV": 0.0}}, {"line": "Ru 3d5/2", "atom": "Ru7", "which_is": "surface Ru bonded to H, 6 Al and 4 Ru", "atoms_like_it_with_itself": 2, "bond_lengths_ang": {"H": [1.97], "Al": [2.52, 2.57, 2.59, 2.59, 2.6, 2.61], "Ru": [2.99, 2.99, 3.0, 3.04]}, "height_over_the_clean_face's_outermost_heavy_atom_ang": 0.1, "binding_energy_eV": {"r²SCAN": 278.66, "RPBE": 278.69, "PBEsol": 278.69}, "shifts": [{"from": "the substrate's own line", "eV": {"r²SCAN": -0.01, "RPBE": -0.01, "PBEsol": 0.01}, "initial-state_part_in_r²SCAN_eV": 0.07, "final-state_part_in_r²SCAN_eV": -0.08}], "in_r²SCAN": {"bader_charge_without_and_with_the_hole_e": [-1.74, -1.56], "correction_for_the_hole's_images_already_included_eV": 0.0}}], "agreement_of_the_functionals": {"shifts_whose_sign_they_agree_on": 6, "shifts_whose_sign_they_disagree_on": 0, "other_shifts_within_0.1_eV_of_zero_in_one_or_more": 1, "their_mean_span": "0.09 eV, or 12% of the shifts' mean size"}, "clean_face's_top_atoms'_binding_energies_in_r²SCAN_eV": ["Ru bonded to 6 Al and 4 Ru, 0.0 Å deep: 278.53", "Al bonded to 6 Ru and 4 Al, 0.0 Å deep: 71.71", "Al bonded to 8 Ru and 6 Al, 2.1 Å deep: 71.68", "Ru bonded to 8 Al and 6 Ru, 2.1 Å deep: 278.81"], "structure": {"about": "In Å, with z along the outward normal. The atoms with lines are numbered, and the rest of the species and the slab's nearest atoms follow.", "cell_ang": [[11.907, 0.0, 0.0], [-5.954, 8.42, 0.0], [0.0, 0.0, 22.0]], "atoms": ["Si1 0.00 0.00 0.00", "N2 -0.10 1.74 0.61", "C3 -1.46 2.05 1.15", "C4 -1.73 1.43 2.53", "Ru5 -1.51 -0.21 -1.80", "Al6 -0.01 1.97 -1.73", "Ru7 1.53 4.03 -1.85", "H -0.04 -0.87 1.22", "C -1.78 3.53 1.15", "C 0.96 2.40 1.44", "C 2.14 1.52 1.82", "C 1.44 3.72 0.83", "H -1.20 4.09 1.89", "H -1.56 4.00 0.17", "H -2.84 3.69 1.35", "H -2.15 1.56 0.46", "H -1.10 1.86 3.31", "H -1.57 0.35 2.51", "H -2.77 1.61 2.80", "H 0.47 2.68 2.38", "H 2.80 1.33 0.98", "H 1.82 0.57 2.23", "H 2.73 2.04 2.59", "H 0.63 4.39 0.57", "H 2.11 4.24 1.52", "H 2.12 3.49 -0.05", "H -2.92 -0.55 -0.80", "H 1.83 -0.24 -0.19", "Ru -1.51 4.07 -1.91", "Ru 1.51 -0.21 -1.81", "Al 3.01 6.07 -1.93", "Al 0.00 -2.30 -1.93", "Al 2.98 4.00 -4.00", "Al 0.03 6.14 -1.93", "Al -2.97 1.94 -1.97", "Al 2.99 1.87 -1.95", "Al 0.02 4.02 -3.98", "Al -0.01 -0.20 -3.99", "Ru -1.46 1.91 -3.97", "Al -2.99 -0.19 -4.03", "Ru 1.47 1.90 -3.97", "Ru -4.39 -0.20 -1.86", "Ru 1.50 6.10 -4.01", "Ru 4.52 3.97 -1.94", "Ru -1.48 -2.31 -4.01", "Al 2.97 -2.27 -1.91"]}, "run_times": ["the ground state of a slab in VASP, in PBEsol and then RPBE and then r²SCAN (89 atoms): 781 s on 16 vCPUs (Intel Xeon).", "a core hole of a slab in VASP, in PBEsol and then RPBE and then r²SCAN, 7 runs (89 atoms): 712 to 1,535 s each on 16 vCPUs (AMD EPYC, Intel Xeon)."]}